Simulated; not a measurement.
{"subject": "A step of wet etching: the Sc–N bond of Sc(OH)₂(H₂O)–NHSc(OH)₂(H₂O), attacked in water by H₃PO₄, with 3 further water molecules", "context": "The cluster is a free molecule that stands for one site of ScN, with no lattice to hold it. A metal starts with at most four neighbours here, fewer than it has in many solids, and so may react far more easily than its film. Its levels include its uptake of water, which is taken to be fast, so they aren't like for like with a nonmetal's. It can take up only the case's own few waters, which it shares with any second metal, so it may still have too few. The etchant is met in hot phosphoric acid. Clusters and etchants are crossed systematically, so this needn't be a workable etch, and one step's rate isn't a film's etch rate.", "cluster_smiles": "[OH][Sc]([OH])(<-[OH2])[NH:2][Sc:1]([OH])([OH])<-[OH2]", "etchant_smiles": "[OH:3]P(O)(O)=O", "numbered_atoms": "1 is the centre, 2 leaves it, and 3 or an atom like it attacks. Protons on N, O, S and halogens are free to move, so the names are of the starting forms.", "total_charge": 0, "method": {"search": "A learned potential (OrbMol-v2), with a correction for the solvent that we fitted to DFT, searched at random for the complexes, intermediates and saddles, with protons passing directly or by way of the other molecules. It kept only paths on which the named etchant breaks the named bond, though a water may bind the centre too, and which leave the cluster's other bonds whole. So an attack by another of the molecules, on another bond or on a capping group may be faster. It also left out structures with a further bridge to a metal, which can be much lower. Most of that search ran on a quicker network that we taught to copy the potential, which then refined the lowest. A second search tried more of the waters on each metal, and other ways of sharing them and their protons, at the minima and saddles of the likelier paths, and a third did so again at those that then seemed to decide the barrier. DFT converged those that seemed clearly lower, and ωB97M-V chose among them. B3LYP-D4 binds each of a metal's ligands about 10 kJ/mol more weakly than ωB97M-V. That, and its liking for H₃O⁺, were then allowed for in choosing those forms, the paths and the side wells. All structures are closed shells, so no path by way of radicals, or of the solid's own electrons and holes, was searched.", "structures_and_vibrations": "B3LYP-D4 in PySCF, in a C-PCM continuum of water with SMD's radii (but at least 2 Å for metals), then converged the lowest candidates, followed each saddle downhill to both its ends by relaxations in short steps, and gave the vibrations, by differences of its forces. Its basis is def2-SVP on H to F, and def2-TZVP on heavier atoms without the main groups' f functions, with diffuse functions on N, chalcogens and halogens. Every structure, vibration and energy here is from DFT or beyond. ", "energies": "Final energies are single points by PySCF, in the def2-TZVPD basis with density fitting, in SMD's continuum of water at 25 °C, with SMD18's radii for Br and I and at least 2 Å for each metal. Elements past Kr have def2's scalar-relativistic core potentials, and there is no other relativity, no spin–orbit coupling and no counterpoise correction. The second continuum is C-PCM, with 1.2 times the van der Waals radii (1.32 Å for H, and at least 2.4 Å for metals) and no surface tensions. The values in a vacuum are on the same structures. There most ions with two or more negative charges don't bind their last electrons, which only the basis holds in. CCSD(T) is a composite estimate of its basis limit in a vacuum, with ωB97M-V's solvation energy added: Hartree–Fock in quadruple zeta, MP2's correlation extrapolated from triple and quadruple zeta (both by PySCF), and Psi4's DLPNO-CCSD(T) less its local MP2 in triple zeta, with its normal cut-offs, but for a tight one on pairs and looser ones on triples. The bases are jun-cc-pV(n+d)Z for H, B to F and Al to Cl, cc-pwCVnZ for the d block, and aug-cc-pwCVnZ less its highest diffuse shell for the heavier p block, with core potentials from Cu on. The d block's outer cores and the heavier p block's d shells are correlated, and other cores are frozen. On 14 small reactions of ours, the local approximation was 0.014 eV (0.6% of their mean size) from canonical CCSD(T) on average, and at most 0.04 eV (3%), and bound every complex a little too weakly.", "charges_and_bond_orders": "Charges, Wiberg's bond orders (both in intrinsic atomic orbitals) and frontier levels are ωB97M-V's in SMD. Atoms are numbered by their lines in that point's own structure, and angles are in degrees.", "free_energies": "A free energy adds to each method's energy the zero-point and thermal terms of a rigid rotor and harmonic oscillator, with Grimme's free-rotor entropy for soft modes, at 1 mol/L. Each state is the lowest arrangement that was found for it, with no symmetry number or entropy of conformers, so values are for one bond. Changes of conformer and of hydrogen bonds, the moves of protons away from an intermediate's centre or within the reactants' and products' complexes, and a metal's uptake of water are all taken to be fast.", "barriers_and_rates": "The barrier is the largest rise in free energy along the path, from the separate reactants, their complex, or any intermediate that is reached before that rise's top. B3LYP-D4, with estimated thermal terms, judges which minima off the path are so reached. But where such a minimum seemed deep enough to raise the barrier, and its way in lay within about 30 kJ/mol of that top, ωB97M-V at 25 °C settles it for all methods. Every method's barrier is along the path that is lowest by ωB97M-V, which needn't be its own lowest. Rates are Eyring's, with no tunnelling or recrossing. The continuum is that of pure water at 25 °C at every temperature, which is a rough stand-in for a hot or concentrated bath, and its own entropy is counted in the energy. Bringing molecules together costs a gas's entropy here, so a barrier from the separate reactants probably grows too fast with temperature, by roughly 15 kJ/mol in 100 K, and these rates give no reliable activation energy."}, "known_errors": "These calculations missed their check against measurements, in every method. On 31 measured rates of molecules in water, ωB97M-V's barriers are 13 kJ/mol (17%) off on average, which is over a hundredfold in rate. It orders 49 of 53 clearly different pairs of molecules' rates rightly, but its differences are about as far off as the measured ones are large. Against 19 etch rates of Si, Ge and their compounds, each taken as one site's barrier, it's 27 kJ/mol (30%) off, and orders only 16 of 21 clear pairs rightly, so it doesn't predict selectivities. Its 22 activation energies are 30 kJ/mol (51%) too low on average. No molecule tested an oxidation, fluoride's attack on Si, or any bond of Si or Ge but Si–O, and nothing tested HfO₂, ZrO₂, a low-k film or any III–V compound but AlN. For metals, ωB97M-V's barriers are 15 kJ/mol (29%) too low on average for eight exchanges on dissolved Al and Ga. Against nine etch rates of metals' oxides they are 44 (54%) too low, and order only 8 of 14 clear pairs rightly. In our own tests, three new searches in place of the one, with an earlier and less thorough way of following them up, moved 102 barriers by 4 kJ/mol (6%) on average, 13 of them by over 10, and by at most 26. Converging and vibrating the structures again in a triple-zeta basis on every atom moved 21 smaller cases' barriers by 1.2 kJ/mol (1.4%) on average, and by at most 4. The forces leave out the grid's response. Adding it, on a finer grid, moved 34 structures' free energies by 0.3 kJ/mol on average (0.4% of a typical barrier), and by at most 3.", "separate_reactants": {"about": "The zero of every level is the cluster alone at 1 mol/L, and the etchant together with its waters at 1 mol/L, each in the continuum. The cluster's form has NH₂(Sc)(Sc) and OH(Sc) in place of the named form's NH(Sc)(Sc) and OH₂(Sc), since none was found that is clearly lower by ωB97M-V. Its metal has taken up no more water there, so the other levels include any that it then binds.", "cluster": {"centre": "Sc6", "centre's_charge": 1.43, "centre's_neighbours": [{"atoms": "Sc6–N5", "group": "NH₂(Sc), which leaves", "length_ang": 2.185, "bond_order": 0.46, "charge": -1.04, "hydrogen_bonds_accepted": 0}, {"atoms": "Sc6–O7", "group": "OH", "length_ang": 1.953, "bond_order": 0.78, "charge": -0.93, "hydrogen_bonds_accepted": 0, "angle_from_the_leaving_atom": 105}, {"atoms": "Sc6–O8", "group": "OH", "length_ang": 2.018, "bond_order": 0.6, "charge": -0.88, "hydrogen_bonds_accepted": 1, "angle_from_the_leaving_atom": 102}, {"atoms": "Sc6–O9", "group": "OH", "length_ang": 1.95, "bond_order": 0.81, "charge": -0.91, "hydrogen_bonds_accepted": 0, "angle_from_the_leaving_atom": 110}], "highest_filled_eV": -10.562, "lowest_empty_eV": 0.489}, "etchant_with_its_waters": {"molecules": "H₃PO₄ + 3 H₂O", "highest_filled_eV": -11.023, "imaginary_modes_counted_as_real_per_cm": ["14i"]}}, "mechanism": "binding first: the metal takes a new group, beside its waters or in place of one, and the bond breaks afterwards", "lowest_path_found": [{"point": "the reactants' complex", "molecules": "Sc₂H₁₇NO₉²⁺ + HPO₄²⁻", "free_energy_at_25_C_kJ_per_mol": {"ωB97M-V": -118.6, "PBE0-D3(BJ)": -108.5, "r²SCAN-D4": -121.0, "LC-ωPBE-D3(BJ)": -118.2, "ωB97M-V in C-PCM": -120.9}, "energy_without_thermal_terms_by_ωB97M-V_kJ_per_mol": -208.9, "centre": "Sc6", "centre's_charge": 1.34, "centre's_neighbours": [{"atoms": "Sc6–N5", "group": "NH₂(Sc), which leaves", "length_ang": 2.213, "bond_order": 0.45, "charge": -1.01, "hydrogen_bonds_accepted": 0}, {"atoms": "Sc6–O7", "group": "OH", "length_ang": 2.055, "bond_order": 0.56, "charge": -0.88, "hydrogen_bonds_accepted": 1, "angle_from_the_leaving_atom": 88}, {"atoms": "Sc6–O8", "group": "OH", "length_ang": 1.966, "bond_order": 0.81, "charge": -0.9, "hydrogen_bonds_accepted": 0, "angle_from_the_leaving_atom": 97}, {"atoms": "Sc6–O9", "group": "OH₂", "length_ang": 2.224, "bond_order": 0.32, "charge": -0.73, "hydrogen_bonds_accepted": 0, "angle_from_the_leaving_atom": 86}, {"atoms": "Sc6–O16", "group": "OH₂", "length_ang": 2.214, "bond_order": 0.31, "charge": -0.73, "hydrogen_bonds_accepted": 0, "angle_from_the_leaving_atom": 98}, {"atoms": "Sc6–O17", "group": "OH₂", "length_ang": 2.279, "bond_order": 0.28, "charge": -0.7, "hydrogen_bonds_accepted": 0, "angle_from_the_leaving_atom": 173}], "imaginary_modes_counted_as_real_per_cm": ["56i"]}, {"point": "saddle 1", "what": "Between the two ends of its descents, Sc6–O12 forms.", "unstable_mode_per_cm": "88i", "that_mode_mostly_changes": ["Sc6–O12"], "free_energy_at_25_C_kJ_per_mol": {"ωB97M-V": -104.3, "PBE0-D3(BJ)": -89.3, "r²SCAN-D4": -104.0, "LC-ωPBE-D3(BJ)": -100.4, "ωB97M-V in C-PCM": -120.2}, "energy_without_thermal_terms_by_ωB97M-V_kJ_per_mol": -207.8, "centre": "Sc6", "centre's_charge": 1.39, "centre's_neighbours": [{"atoms": "Sc6–N5", "group": "NH₂(Sc), which leaves", "length_ang": 2.185, "bond_order": 0.47, "charge": -1.0, "hydrogen_bonds_accepted": 0}, {"atoms": "Sc6–O7", "group": "OH", "length_ang": 2.039, "bond_order": 0.57, "charge": -0.86, "hydrogen_bonds_accepted": 2, "angle_from_the_leaving_atom": 90}, {"atoms": "Sc6–O8", "group": "OH", "length_ang": 1.941, "bond_order": 0.85, "charge": -0.89, "hydrogen_bonds_accepted": 0, "angle_from_the_leaving_atom": 106}, {"atoms": "Sc6–O9", "group": "OH₂", "length_ang": 2.247, "bond_order": 0.29, "charge": -0.74, "hydrogen_bonds_accepted": 0, "angle_from_the_leaving_atom": 89}, {"atoms": "Sc6–O12", "group": "O(P)", "length_ang": 2.92, "bond_order": 0.1, "charge": -1.01, "hydrogen_bonds_accepted": 2, "angle_from_the_leaving_atom": 75}, {"atoms": "Sc6–O16", "group": "OH₂", "length_ang": 2.2, "bond_order": 0.34, "charge": -0.74, "hydrogen_bonds_accepted": 0, "angle_from_the_leaving_atom": 151}]}, {"point": "intermediate 1", "what": "an intermediate with the bond whole, and a new group other than water on the metal", "molecules": "Sc₂H₁₆PNO₁₂ + H₂O", "free_energy_at_25_C_kJ_per_mol": {"ωB97M-V": -156.1, "PBE0-D3(BJ)": -146.0, "r²SCAN-D4": -157.3, "LC-ωPBE-D3(BJ)": -154.5, "ωB97M-V in C-PCM": -170.5}, "energy_without_thermal_terms_by_ωB97M-V_kJ_per_mol": -252.2, "centre": "Sc6", "centre's_charge": 1.36, "centre's_neighbours": [{"atoms": "Sc6–N5", "group": "NH₂(Sc), which leaves", "length_ang": 2.185, "bond_order": 0.48, "charge": -1.01, "hydrogen_bonds_accepted": 0}, {"atoms": "Sc6–O7", "group": "OH₂", "length_ang": 2.205, "bond_order": 0.34, "charge": -0.72, "hydrogen_bonds_accepted": 0, "angle_from_the_leaving_atom": 165}, {"atoms": "Sc6–O8", "group": "OH", "length_ang": 2.013, "bond_order": 0.65, "charge": -0.87, "hydrogen_bonds_accepted": 1, "angle_from_the_leaving_atom": 91}, {"atoms": "Sc6–O9", "group": "OH₂", "length_ang": 2.246, "bond_order": 0.29, "charge": -0.7, "hydrogen_bonds_accepted": 0, "angle_from_the_leaving_atom": 90}, {"atoms": "Sc6–O13", "group": "O(P)", "length_ang": 2.018, "bond_order": 0.6, "charge": -0.96, "hydrogen_bonds_accepted": 0, "angle_from_the_leaving_atom": 98}, {"atoms": "Sc6–O16", "group": "OH₂", "length_ang": 2.275, "bond_order": 0.27, "charge": -0.74, "hydrogen_bonds_accepted": 0, "angle_from_the_leaving_atom": 83}]}, {"point": "saddle 2", "what": "Between the two ends of its descents, Sc6–N5 breaks and H25 moves from O9 to N5.", "unstable_mode_per_cm": "242i", "that_mode_mostly_changes": ["N5–H25"], "free_energy_at_25_C_kJ_per_mol": {"ωB97M-V": -96.0, "PBE0-D3(BJ)": -82.7, "r²SCAN-D4": -102.6, "LC-ωPBE-D3(BJ)": -91.5, "ωB97M-V in C-PCM": -105.4}, "energy_without_thermal_terms_by_ωB97M-V_kJ_per_mol": -186.2, "centre": "Sc6", "centre's_charge": 1.39, "centre's_neighbours": [{"atoms": "Sc6–N5", "group": "NH₂(Sc), which leaves", "length_ang": 2.872, "bond_order": 0.13, "charge": -0.99, "hydrogen_bonds_accepted": 1}, {"atoms": "Sc6–O7", "group": "OH₂", "length_ang": 2.229, "bond_order": 0.32, "charge": -0.72, "hydrogen_bonds_accepted": 0, "angle_from_the_leaving_atom": 120}, {"atoms": "Sc6–O8", "group": "OH", "length_ang": 1.936, "bond_order": 0.86, "charge": -0.88, "hydrogen_bonds_accepted": 0, "angle_from_the_leaving_atom": 152}, {"atoms": "Sc6–O9", "group": "OH₂", "length_ang": 2.171, "bond_order": 0.36, "charge": -0.76, "hydrogen_bonds_accepted": 0, "angle_from_the_leaving_atom": 59}, {"atoms": "Sc6–O12", "group": "O(P)", "length_ang": 2.032, "bond_order": 0.56, "charge": -0.98, "hydrogen_bonds_accepted": 0, "angle_from_the_leaving_atom": 77}, {"atoms": "Sc6–O17", "group": "OH₂", "length_ang": 2.125, "bond_order": 0.4, "charge": -0.75, "hydrogen_bonds_accepted": 0, "angle_from_the_leaving_atom": 78}], "other_changing_bonds": [{"atoms": "N5–H25", "length_ang": 1.532, "bond_order": 0.24}, {"atoms": "O9–H25", "length_ang": 1.068, "bond_order": 0.58}]}, {"point": "the products' complex", "molecules": "ScH₉PO₉⁻ + ScH₉NO₄⁺", "free_energy_at_25_C_kJ_per_mol": {"ωB97M-V": -191.3, "PBE0-D3(BJ)": -182.2, "r²SCAN-D4": -198.1, "LC-ωPBE-D3(BJ)": -193.2, "ωB97M-V in C-PCM": -195.2}, "energy_without_thermal_terms_by_ωB97M-V_kJ_per_mol": -288.3, "centre": "Sc6", "centre's_charge": 1.35, "centre's_neighbours": [{"atoms": "Sc6–N5", "group": "NH₃(Sc), which leaves", "length_ang": 4.007, "bond_order": 0, "charge": -0.82, "hydrogen_bonds_accepted": 0}, {"atoms": "Sc6–O7", "group": "OH₂", "length_ang": 2.254, "bond_order": 0.28, "charge": -0.75, "hydrogen_bonds_accepted": 0}, {"atoms": "Sc6–O8", "group": "OH", "length_ang": 1.953, "bond_order": 0.82, "charge": -0.89, "hydrogen_bonds_accepted": 0}, {"atoms": "Sc6–O9", "group": "OH₂", "length_ang": 2.164, "bond_order": 0.37, "charge": -0.74, "hydrogen_bonds_accepted": 0}, {"atoms": "Sc6–O12", "group": "O(P)", "length_ang": 2.018, "bond_order": 0.6, "charge": -0.98, "hydrogen_bonds_accepted": 1}, {"atoms": "Sc6–O16", "group": "OH₂", "length_ang": 2.24, "bond_order": 0.3, "charge": -0.7, "hydrogen_bonds_accepted": 0}, {"atoms": "Sc6–O17", "group": "OH₂", "length_ang": 2.207, "bond_order": 0.34, "charge": -0.74, "hydrogen_bonds_accepted": 0}]}], "barrier": {"at_25_C_kJ_per_mol": {"ωB97M-V": 66.3, "PBE0-D3(BJ)": 63.3, "r²SCAN-D4": 58.2, "LC-ωPBE-D3(BJ)": 67.1, "ωB97M-V in C-PCM": 65.1}, "range_over_the_methods_kJ_per_mol": 8.9, "that_range_as_percent_of_ωB97M-V's_barrier": 13, "by_ωB97M-V_it_runs": "from intermediate 2, a side well that is reached more easily than that top, to saddle 2", "its_parts_by_ωB97M-V_kJ_per_mol": {"energy_in_a_vacuum": -19.5, "the_continuum": 94.2, "zero_point_energy": -9.5, "thermal_enthalpy": -0.8, "minus_T_times_entropy": 1.9}, "the_same_rise_by_the_structures'_B3LYP-D4_kJ_per_mol": 66.7}, "rates": [{"celsius": 25, "barrier_by_ωB97M-V_kJ_per_mol": 66.3, "log10_of_the_rate_per_second_with_1_mol_per_L_of_etchant": {"ωB97M-V": 1.2, "PBE0-D3(BJ)": 1.7, "r²SCAN-D4": 2.6, "LC-ωPBE-D3(BJ)": 1.0, "ωB97M-V in C-PCM": 1.4}}, {"celsius": 80, "barrier_by_ωB97M-V_kJ_per_mol": 66.7, "log10_of_the_rate_per_second_with_1_mol_per_L_of_etchant": {"ωB97M-V": 3.0, "PBE0-D3(BJ)": 3.5, "r²SCAN-D4": 4.2, "LC-ωPBE-D3(BJ)": 2.9, "ωB97M-V in C-PCM": 3.2}}, {"celsius": 160, "barrier_by_ωB97M-V_kJ_per_mol": 67.2, "log10_of_the_rate_per_second_with_1_mol_per_L_of_etchant": {"ωB97M-V": 4.8, "PBE0-D3(BJ)": 5.2, "r²SCAN-D4": 5.8, "LC-ωPBE-D3(BJ)": 4.8, "ωB97M-V in C-PCM": 5.0}}], "other_minima": [{"point": "intermediate 2", "what": "an intermediate with the bond whole, and a new group other than water on the metal", "molecules": "Sc₂H₁₆PNO₁₂ + H₂O", "free_energy_at_25_C_kJ_per_mol": {"ωB97M-V": -162.3, "PBE0-D3(BJ)": -145.2, "r²SCAN-D4": -160.8, "LC-ωPBE-D3(BJ)": -158.6, "ωB97M-V in C-PCM": -169.3}, "energy_without_thermal_terms_by_ωB97M-V_kJ_per_mol": -261.0, "centre": "Sc6", "centre's_charge": 1.34, "centre's_neighbours": [{"atoms": "Sc6–N5", "group": "NH₂(Sc), which leaves", "length_ang": 2.187, "bond_order": 0.48, "charge": -0.98, "hydrogen_bonds_accepted": 0}, {"atoms": "Sc6–O7", "group": "OH₂", "length_ang": 2.232, "bond_order": 0.31, "charge": -0.7, "hydrogen_bonds_accepted": 0, "angle_from_the_leaving_atom": 87}, {"atoms": "Sc6–O8", "group": "OH", "length_ang": 2.035, "bond_order": 0.6, "charge": -0.88, "hydrogen_bonds_accepted": 1, "angle_from_the_leaving_atom": 88}, {"atoms": "Sc6–O9", "group": "OH₂", "length_ang": 2.221, "bond_order": 0.33, "charge": -0.73, "hydrogen_bonds_accepted": 0, "angle_from_the_leaving_atom": 167}, {"atoms": "Sc6–O12", "group": "O(P)", "length_ang": 2.12, "bond_order": 0.45, "charge": -0.99, "hydrogen_bonds_accepted": 1, "angle_from_the_leaving_atom": 99}, {"atoms": "Sc6–O13", "group": "O(P)", "length_ang": 2.126, "bond_order": 0.46, "charge": -1.04, "hydrogen_bonds_accepted": 0, "angle_from_the_leaving_atom": 92}]}], "ways_into_side_wells": [{"from": "intermediate 1", "to": "intermediate 2", "point": "saddle 3", "what": "Between the two ends of its descents, Sc6–O13 forms.", "unstable_mode_per_cm": "74i", "that_mode_mostly_changes": ["Sc6–O13"], "free_energy_at_25_C_kJ_per_mol": {"ωB97M-V": -127.2, "PBE0-D3(BJ)": -110.7, "r²SCAN-D4": -122.7, "LC-ωPBE-D3(BJ)": -123.0, "ωB97M-V in C-PCM": -139.3}, "energy_without_thermal_terms_by_ωB97M-V_kJ_per_mol": -222.4, "centre": "Sc6", "centre's_charge": 1.35, "centre's_neighbours": [{"atoms": "Sc6–N5", "group": "NH₂(Sc), which leaves", "length_ang": 2.212, "bond_order": 0.45, "charge": -0.99, "hydrogen_bonds_accepted": 0}, {"atoms": "Sc6–O7", "group": "OH₂", "length_ang": 2.254, "bond_order": 0.3, "charge": -0.73, "hydrogen_bonds_accepted": 0, "angle_from_the_leaving_atom": 171}, {"atoms": "Sc6–O8", "group": "OH", "length_ang": 1.997, "bond_order": 0.67, "charge": -0.86, "hydrogen_bonds_accepted": 1, "angle_from_the_leaving_atom": 93}, {"atoms": "Sc6–O9", "group": "OH", "length_ang": 1.978, "bond_order": 0.75, "charge": -0.93, "hydrogen_bonds_accepted": 0, "angle_from_the_leaving_atom": 95}, {"atoms": "Sc6–O12", "group": "O(P)", "length_ang": 2.115, "bond_order": 0.41, "charge": -0.99, "hydrogen_bonds_accepted": 1, "angle_from_the_leaving_atom": 88}, {"atoms": "Sc6–O13", "group": "O(P)", "length_ang": 3.027, "bond_order": 0.08, "charge": -1.07, "hydrogen_bonds_accepted": 1, "angle_from_the_leaving_atom": 85}]}], "net_reaction": {"about": "That bond's reaction with the neutral reagent, between separate molecules in the continuum with no explicit water, each at 1 mol/L but for water, which is pure. The form of [OH][Sc]([OH])(<-[OH2])[NH][Sc]([OH])([OH])<-[OH2] that is used has NH₂(Sc)(Sc) and OH(Sc) in place of the named form's NH(Sc)(Sc) and OH₂(Sc), since none was found that is clearly lower by ωB97M-V. The form of [NH2][Sc]([OH])([OH])<-[OH2] that is used has NH₃(Sc) and OH(Sc) in place of the named form's NH₂(Sc) and OH₂(Sc), since none was found that is clearly lower by ωB97M-V. Against eight measured equilibria, ωB97M-V's net reactions are 28 kJ/mol (109%) too favourable for the four in which HF replaces a borate's OH, and 6 (47%) off on average for the rest.", "smiles": "O=P(O)(O)O + [OH][Sc]([OH])(<-[OH2])[NH][Sc]([OH])([OH])<-[OH2] >> O=P(O)(O)[O][Sc]([OH])([OH])<-[OH2] + [NH2][Sc]([OH])([OH])<-[OH2]", "free_energy_at_25_C_kJ_per_mol": {"ωB97M-V": -106.3, "PBE0-D3(BJ)": -103.3, "r²SCAN-D4": -105.3, "LC-ωPBE-D3(BJ)": -108.5, "CCSD(T)": -107.6, "ωB97M-V in C-PCM": -97.1}, "energy_without_thermal_terms_by_ωB97M-V_kJ_per_mol": -105.1}, "other_saddles_or_held_points": {"about": "These are the structures' own B3LYP-D4 energies, with no thermal terms, above the reactants' complex. None is on the paths above.", "list": [{"between": ["the products' complex", "intermediate 2"], "is_a_saddle": false, "energy_kJ_per_mol": 33.9, "changing_bonds_ang": ["N–Sc 3.79"]}]}, "starts_in_the_search": 9660, "series": ["M(OH)₂(H₂O)–NHM(OH)₂(H₂O), in which what changes is the element M", "Sc(OH)₂(H₂O)–NHSc(OH)₂(H₂O) with each etchant"], "structures_ang": {"the separate cluster": ["O 0.676 -2.477 -1.333", "Sc -0.095 -1.773 0.285", "O -0.111 -2.988 1.796", "O -2.043 -0.980 -0.039", "N 0.978 0.025 0.777", "Sc 0.235 1.814 -0.232", "O 0.861 1.651 -2.075", "O -1.761 1.523 -0.193", "O 0.796 3.400 0.752", "H 1.103 -3.301 -1.598", "H 0.309 -3.852 1.901", "H -2.039 0.060 -0.121", "H -2.617 -1.335 -0.735", "H 1.970 -0.083 0.538", "H 1.646 2.041 -2.483", "H -2.345 2.032 0.388", "H 0.958 0.181 1.791", "H 1.479 4.062 0.579"], "the reactants' complex": ["O -0.053 0.811 2.868", "Sc -0.258 -1.113 1.938", "O -0.890 -2.155 3.433", "O -0.255 -2.656 0.431", "N -1.837 -0.185 0.811", "Sc -1.301 1.609 -0.368", "O -1.017 2.615 1.401", "O -3.126 2.123 -0.887", "O -0.990 0.221 -2.077", "O 2.871 -2.050 -3.043", "P 2.163 -1.385 -1.736", "O 0.671 -1.774 -1.778", "O 2.370 0.106 -1.934", "O 2.843 -1.962 -0.499", "O 1.877 -1.156 1.715", "O 0.901 1.414 -0.248", "O -0.617 3.290 -1.747", "H 0.756 1.091 3.321", "H -1.209 -3.068 3.444", "H 0.186 -3.491 0.651", "H 0.120 -2.355 -0.477", "H -2.559 0.124 1.471", "H -2.295 -0.877 0.211", "H -3.438 2.801 -1.500", "H -1.788 -0.125 -2.503", "H -0.353 -0.558 -1.987", "H 2.830 -3.020 -3.046", "H -0.431 1.626 2.326", "H 1.482 0.921 -0.916", "H 2.293 -1.476 0.826", "H 2.422 -0.426 2.046", "H -1.788 3.029 1.814", "H 1.293 1.266 0.626", "H -1.169 3.515 -2.512", "H 0.297 3.271 -2.074"], "saddle 1": ["O -0.347 0.478 3.026", "Sc -0.325 -1.290 1.709", "O -1.590 -2.439 2.639", "O 0.003 -2.425 -0.102", "N -1.742 -0.120 0.513", "Sc -1.016 1.653 -0.537", "O 0.172 2.105 1.057", "O -2.443 2.962 -0.406", "O -1.792 0.778 -2.456", "O 2.060 -1.591 -3.420", "P 1.746 -0.410 -2.341", "O 0.285 -0.594 -1.874", "O 1.916 0.925 -3.053", "O 2.723 -0.681 -1.215", "O 1.528 -0.233 1.085", "O 0.395 2.645 -1.902", "O 1.270 -2.394 2.846", "H -1.164 0.648 3.520", "H -1.470 -3.120 3.314", "H 0.096 -1.766 -0.879", "H -0.664 -3.082 -0.357", "H -2.484 0.206 1.142", "H -2.212 -0.743 -0.151", "H -2.566 3.583 0.325", "H -1.782 1.349 -3.239", "H -1.030 0.134 -2.550", "H 1.535 -1.511 -4.233", "H 0.588 2.972 1.162", "H 1.031 2.014 -2.395", "H 2.000 -0.457 0.225", "H 1.292 0.727 1.016", "H -0.195 1.274 2.421", "H 0.949 3.332 -1.501", "H 2.156 -2.018 2.967", "H 1.076 -2.911 3.643"], "intermediate 1": ["O 1.844 0.486 -2.740", "Sc -0.165 0.230 -2.671", "O -1.042 0.388 -4.397", "O -0.290 2.297 -1.946", "N -1.593 -0.155 -1.055", "Sc -0.688 -0.860 0.805", "O -0.216 -1.315 2.910", "O -0.239 -2.623 -0.055", "O -2.695 -1.583 1.508", "O 0.727 2.415 0.441", "P 1.818 1.345 0.638", "O 2.840 1.421 -0.581", "O 1.145 -0.056 0.552", "O 2.614 1.520 1.910", "O 1.588 0.253 4.011", "O -1.332 1.185 1.566", "O 0.093 -1.938 -2.516", "H 2.454 1.054 -1.466", "H -0.636 0.545 -5.261", "H 0.146 2.962 -2.501", "H 0.099 2.408 -1.012", "H -2.247 -0.872 -1.385", "H -0.906 -1.501 3.564", "H -0.796 -3.408 0.038", "H -3.050 -1.273 2.356", "H -3.441 -1.566 0.886", "H 0.474 -0.740 3.368", "H 2.393 -0.259 -3.025", "H -0.635 1.809 1.204", "H 2.308 -0.237 4.437", "H 2.011 0.733 3.239", "H -0.004 -2.304 -1.564", "H -1.308 1.292 2.530", "H -2.163 0.680 -0.896", "H 0.893 -2.333 -2.894"], "saddle 2": ["O -1.437 0.804 2.292", "Sc -0.974 -1.040 1.510", "O -2.593 -2.039 2.052", "O 0.092 -2.739 0.533", "N -1.669 -0.513 -0.493", "Sc -0.098 1.750 -1.308", "O 1.890 2.112 -0.367", "O 0.177 3.336 -2.384", "O -2.047 1.384 -2.190", "O 2.888 -0.972 -3.118", "P 1.875 -0.878 -1.858", "O 0.821 0.191 -2.232", "O 2.661 -0.402 -0.636", "O 1.290 -2.263 -1.738", "O 1.078 -0.158 1.491", "O -0.063 -1.899 3.425", "O -0.986 2.460 0.488", "H -2.322 0.918 2.666", "H -2.746 -2.457 2.910", "H 0.716 -3.228 1.091", "H 0.564 -2.578 -0.345", "H -2.674 -0.635 -0.312", "H -1.427 -1.291 -1.114", "H -0.516 3.713 -2.944", "H -2.039 0.517 -1.567", "H -2.079 1.094 -3.115", "H 3.340 -0.134 -3.311", "H 2.401 1.256 -0.453", "H 0.903 -1.930 3.509", "H 1.696 -0.332 0.726", "H 1.113 0.800 1.639", "H 2.431 2.807 -0.774", "H -0.391 -2.744 3.769", "H -0.675 3.294 0.869", "H -1.199 1.796 1.289"], "the products' complex": ["O 1.789 -1.255 -2.777", "Sc -0.005 -0.014 -2.780", "O -0.451 -0.047 -4.655", "O -1.400 1.044 -1.789", "N -0.867 -1.795 -1.677", "Sc -0.729 -0.164 1.981", "O -0.008 1.893 1.406", "O -1.657 -1.794 2.525", "O -2.227 0.298 0.489", "O 2.898 -1.203 -0.501", "P 2.215 -0.345 0.566", "O 0.718 -0.827 0.740", "O 2.135 1.145 0.113", "O 2.900 -0.450 1.934", "O 1.428 1.529 -2.289", "O -1.811 1.052 3.520", "O 0.867 -0.241 3.503", "H 1.715 -2.178 -3.066", "H -1.198 0.374 -5.102", "H -2.912 -0.369 0.333", "H -1.376 2.011 -1.833", "H -0.638 -2.708 -2.076", "H -1.879 -1.771 -1.533", "H -2.580 -1.965 2.752", "H -1.912 0.626 -0.441", "H -0.424 -1.742 -0.750", "H 2.272 -1.263 -1.859", "H 0.856 1.756 0.896", "H -2.656 0.719 3.861", "H 1.755 1.405 -1.308", "H 2.227 1.565 -2.839", "H 0.183 2.532 2.109", "H -1.930 2.007 3.393", "H 0.943 0.480 4.146", "H 1.758 -0.303 3.005"], "intermediate 2": ["O -1.384 0.263 -3.828", "Sc -0.063 0.270 -2.393", "O 1.878 0.504 -1.328", "O 0.533 -1.830 -2.306", "N -1.416 -0.308 -0.779", "Sc -0.521 -0.835 1.146", "O -2.500 -1.723 1.669", "O 0.442 -2.353 0.192", "O -0.042 -1.648 3.156", "O 0.297 2.849 0.689", "P 0.380 1.733 1.729", "O 1.144 0.477 1.122", "O -1.014 1.059 1.979", "O 1.032 2.185 3.027", "O 1.403 0.703 -4.064", "O 1.062 0.159 4.736", "O -0.299 2.321 -1.739", "H -1.260 0.441 -4.770", "H 1.682 0.535 -0.332", "H -0.020 -2.463 -2.788", "H 0.537 -2.133 -1.317", "H -1.942 -1.119 -1.119", "H -2.721 -1.865 2.604", "H 1.228 -2.794 0.544", "H 0.383 -0.999 3.797", "H 0.464 -2.473 3.214", "H -3.314 -1.411 1.242", "H 2.391 1.299 -1.531", "H 1.059 0.967 4.135", "H 2.313 1.012 -3.929", "H 1.110 1.070 -4.913", "H -0.072 2.535 -0.755", "H 0.485 0.389 5.479", "H -2.114 0.429 -0.638", "H -1.143 2.756 -1.932"], "saddle 3": ["O 2.156 0.024 -0.747", "Sc 0.583 0.194 -2.339", "O -0.300 0.464 -4.064", "O 0.734 2.272 -1.738", "N -1.135 -0.027 -1.032", "Sc -0.869 -1.045 0.914", "O -0.624 -1.771 3.033", "O -0.019 -2.649 0.081", "O -2.801 -1.293 1.257", "O 0.603 2.813 0.778", "P 0.183 1.768 1.789", "O 0.658 0.348 1.360", "O -1.289 1.694 2.131", "O 0.925 2.094 3.194", "O 2.480 0.284 -3.563", "O -1.782 0.244 4.348", "O 0.693 -1.988 -2.302", "H 1.709 0.168 0.139", "H -1.259 0.497 -4.181", "H 0.680 2.490 -0.742", "H 0.150 2.899 -2.191", "H -1.851 -0.566 -1.529", "H 0.286 -1.877 3.350", "H -0.315 -3.558 0.228", "H -3.476 -0.842 0.732", "H -2.737 0.105 4.437", "H -1.050 -1.098 3.640", "H 2.627 -0.820 -0.680", "H 1.879 2.250 3.100", "H 2.467 0.054 -4.505", "H 3.331 -0.027 -3.216", "H 0.182 -2.467 -2.972", "H -1.673 0.835 3.552", "H -1.560 0.893 -0.873", "H 0.411 -2.358 -1.389"]}, "run_times": ["search by a learned potential (OrbMol-v2) plus a model of solvation (35 atoms): 1,107 s on 32 vCPUs (AMD EPYC).", "convergence of saddles, with the descents to their ends, by B3LYP-D4 in C-PCM water, in PySCF, 7 runs (35 atoms): 1,105 to 2,079 s each on 16 vCPUs (AMD EPYC, Intel Xeon).", "relaxation of the lowest candidates by B3LYP-D4 in C-PCM water, in PySCF, 7 runs (35 atoms): 481 to 1,704 s each on 16 vCPUs (AMD EPYC, Intel Xeon).", "search by a learned potential (OrbMol-v2) plus a model of solvation, 13 runs (11 to 35 atoms): 44 to 1,950 s each on 16 vCPUs (AMD EPYC, Intel Xeon).", "vibrations by B3LYP-D4 in C-PCM water, in PySCF, 14 runs (35 atoms): 836 to 3,194 s each on 32 vCPUs (AMD EPYC, Intel Xeon).", "def2-TZVPD single points in PySCF, in four functionals in SMD water, and in ωB97M-V also in C-PCM and a vacuum, 14 runs (35 atoms): 796 to 1,528 s each on 16 vCPUs (AMD EPYC, Intel Xeon).", "relaxation of the lowest candidates by B3LYP-D4 in C-PCM water, in PySCF, 2 runs (15 to 18 atoms): 249 to 319 s each on 8 vCPUs (AMD EPYC).", "vibrations by B3LYP-D4 in C-PCM water, in PySCF, 4 runs (15 to 18 atoms): 191 to 409 s each on 16 vCPUs (AMD EPYC).", "relaxation of the lowest candidates by B3LYP-D4 in C-PCM water, in PySCF, 4 runs (8 to 17 atoms): 66 to 276 s each on 4 vCPUs (AMD EPYC, Intel Xeon).", "def2-TZVPD single points in PySCF, in four functionals in SMD water, and in ωB97M-V also in C-PCM and a vacuum, 6 runs (8 to 18 atoms): 177 to 588 s each on 4 vCPUs (AMD EPYC, Intel Xeon).", "search by a learned potential (OrbMol-v2) plus a model of solvation (8 atoms): 161 s on 4 vCPUs (AMD EPYC).", "vibrations by B3LYP-D4 in C-PCM water, in PySCF, 2 runs (8 to 11 atoms): 79 to 174 s each on 4 vCPUs (AMD EPYC)."]}